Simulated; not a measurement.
{"formula": "Y3TaPd12", "space_group": "P4/mmm", "property": "electric field gradients and quadrupole couplings", "method": {"name": "r²SCAN", "program": "our DFT code", "known_error": "In our tests on 74 crystals, 83 quadrupole couplings of various elements lay typically 10% from the measured ones, and within 25% four times in five, though small ones can be far off."}, "notes": ["The gradients are for atoms at rest. Vzz is the tensor's principal value of largest size. A coupling is the size of eQVzz/h, for the isotope's tabulated quadrupole moment Q (Stone, IAEA, INDC(NDS)-0833, 2021). A site's number counts its element's sites in the structure's order.", "Spin–orbit coupling is left out, which can move the gradients at and beside Ta. In our tests it moved some heavy elements' by next to nothing, and Bi's in Bi₂Se₃ by over half."], "caution": "Some of these results are doubtful; see the notes after them.", "values": {"sites": {"Y1": {"Vzz_1e21_V_per_m2": -0.01}, "Y2": {"Vzz_1e21_V_per_m2": 0.49, "asymmetry": 0.0}, "Ta": {"Vzz_1e21_V_per_m2": -5.98, "asymmetry": 0.0, "isotope": "181Ta", "quadrupole_coupling_size_MHz": 459, "highest_NQR_line_MHz": 98.3}, "Pd1": {"Vzz_1e21_V_per_m2": -12.0, "asymmetry": 0.0, "Vzz_axis": "along c", "isotope": "105Pd", "quadrupole_coupling_size_MHz": 192, "highest_NQR_line_MHz": 57.6}, "Pd2": {"Vzz_1e21_V_per_m2": -8.93, "asymmetry": 0.0, "Vzz_axis": "along c", "isotope": "105Pd", "quadrupole_coupling_size_MHz": 143, "highest_NQR_line_MHz": 42.8}, "Pd3": {"Vzz_1e21_V_per_m2": -10.2, "asymmetry": 0.0, "Vzz_axis": "along c", "isotope": "105Pd", "quadrupole_coupling_size_MHz": 163, "highest_NQR_line_MHz": 48.8}, "Pd4": {"Vzz_1e21_V_per_m2": -11.0, "asymmetry": 0.08, "Vzz_axis": "at right angles to c", "isotope": "105Pd", "quadrupole_coupling_size_MHz": 176, "highest_NQR_line_MHz": 52.6}, "Pd5": {"Vzz_1e21_V_per_m2": -8.79, "asymmetry": 0.22, "Vzz_axis": "at right angles to c", "isotope": "105Pd", "quadrupole_coupling_size_MHz": 140, "highest_NQR_line_MHz": 41.7}}}, "structure": {"cell": {"a": 4.046, "c": 16.252}, "sites": [["Y", "1a", 0, 0, 0], ["Y", "2g", 0, 0, 0.2514], ["Ta", "1b", 0, 0, 0.5], ["Pd", "1c", 0.5, 0.5, 0], ["Pd", "1d", 0.5, 0.5, 0.5], ["Pd", "2h", 0.5, 0.5, 0.258], ["Pd", "4i", 0, 0.5, 0.1281], ["Pd", "4i", 0, 0.5, 0.3867]], "relaxed_in": "r²SCAN", "starting_structure": "a calculated one from the Alexandria database"}, "ground_state": {"method": "r²SCAN", "program": "our DFT code", "energy_above_hull_meV_per_atom": 0, "magnetic_order": "none"}, "notes_on_the_results": {"notes": ["By Löwdin's projections, Pd1's d orbitals hold 9.38 electrons, and dxy + dx²−y² − (dxz + dyz)/2 − dz² is −0.02, with z along the axis of Vzz; Pd3's d orbitals hold 9.37 electrons, and dxy + dx²−y² − (dxz + dyz)/2 − dz² is −0.02, with z along the axis of Vzz; Pd4's d orbitals hold 9.38 electrons, and dxy + dx²−y² − (dxz + dyz)/2 − dz² is −0.03, with z along the axis of Vzz. These counts move charge from anions to cations, so they compare only between sites with like neighbours, and to about 0.03 electron. A positive imbalance makes Vzz more positive, but uneven p orbitals, which aren't counted, often outweigh it.", "The gradient at Pd1, Pd2, Pd3, Pd4 and Pd5 is what is left of large parts that cancel. In our repeats of gradients over 0.3 × 10²¹ V/m² that passed our other checks, our DFT code's and VASP's sizes differed by over a quarter at 3 of 36 sites of Pd and 12 of 55 of Pt.", "At Y1, Y2 and Ta, a coarser mesh of k-points may change the gradient by up to a quarter, or by 0.04 × 10²¹ V/m² where it is small.", "At Y1 the asymmetry comes out as 0.00. Only Vzz is given as a value, and it shows only that the gradient is near zero, since in a metal so small a one may be mostly the k-mesh's noise."]}, "run_times": {"this_property": ["Our DFT code, r²SCAN single point with electric field gradients (16 atoms, 726 k-points): 33 s on 16 vCPUs (Intel Xeon).", "Our DFT code, r²SCAN single point with electric field gradients (16 atoms, 324 k-points): 43 s on 4 vCPUs (Intel Xeon).", "Our DFT code, r²SCAN single point (16 atoms, 864 k-points): 24 s on 16 vCPUs (AMD EPYC).", "Together these used 18 vCPU-minutes."]}}